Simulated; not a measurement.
{"fragment": "Cu(iPr-amd)", "formula": "CuC8H17N2", "abbreviations": {"iPr-amd": "N,N'-diisopropylacetamidinate, C8H17N2"}, "face": "θ-CuAl₂(101)", "about": "Part of a network of reactions for the thermal atomic layer deposition of CuAl2 on itself. The slab was cut from the crystal at rev-vdW-DF2's lattice (a = 6.044, c = 4.870 Å), and is 6.3 Å thick, with its lowest 42% of atoms held and Al and Cu outermost. In rev-vdW-DF2 its surface energy is 20% above that of the lowest face that was tried, (001), at chemical potentials midway between those of the film's equilibria with its two neighbouring solids. In rev-vdW-DF2's tests of this slab with Cl, CO and an adatom, a finer k-mesh than the energies' moved an energy of adsorption by up to 0.03 eV (2.5%), a wider cell (where the site was the same) by 0.01 eV (1.1%), and more held layers by 0.11 eV (10.4%), where the percentages are of those energies' mean size. By rev-vdW-DF2's static energies this ending would take up more Al even at the film's Al-poor limit, so a lone fragment here binds to a face that would probably be partly covered. The film is taken to be this form of the crystal, though it may grow in another, or be amorphous.", "method": "Plane-wave PAW DFT. rev-vdW-DF2 made the structures and vibrations, from starts that learned potentials proposed, and r²SCAN+rVV10, optB88-vdW and RPBE are single points on those structures. optB88-vdW is close kin to rev-vdW-DF2, so their agreement shows little, and RPBE has no dispersion, so it binds large fragments too weakly. A star marks what is adsorbed. Each fragment is alone in its cell on a clean face, where a film that grows is crowded and rough. Energies are electronic, with no zero-point energy unless they say so. The slab is Al64Cu32, with its lowest 40 atoms held, in a cell of 1.88 nm² by 25 Å, with a dipole correction. Its k-mesh is 2×2 shifted for structures and 2×2 shifted for energies, which are extrapolated from a Gaussian smearing of 0.2 eV. Each energy had a search for lower electronic states. rev-vdW-DF2's also tested for a magnet, and the other methods have spin only where it found one. Free molecules and solids were relaxed in rev-vdW-DF2 too, in cells and meshes of their own, and each method has one cutoff for them and the slab. Atoms count as bonded within 1.22 times the sum of their covalent radii plus 0.1 Å, and hollows of different stacking aren't told apart. Wavenumbers are with the slab held still, so by the reduced mass the stretch of a bond to one of its atoms is too low, by up to about half where that atom is much the lighter.", "search": "The learned potential PET-MAD relaxed 112 starts, which were made by bringing the free molecule down onto the face, so a form that lies behind a barrier isn't among them. It then tried 96 changes to the lowest. Another learned potential relaxed 144 more starts. DFT relaxed 4 of the proposed structures.", "known_errors": ["Against 9 binding energies of H, O and small molecules on Ru, Rh and Ir, derived from measurements, the mean absolute error was 0.33 eV (29% of the mean size) in rev-vdW-DF2, 0.49 (43%) in r²SCAN+rVV10, 0.33 (29%) in optB88-vdW and 0.29 (25%) in RPBE. In rev-vdW-DF2, all of them were too strong. RPBE's error is mostly that of NH₃ and two alkanes, which it binds too weakly or not at all. In rev-vdW-DF2, 7 differences between them of over 0.2 eV (0.61 on average) were 25% off, and 100% had the right sign. So rev-vdW-DF2 missed our pass mark (0.2 eV and 25%, with differences under 50% off and 85% right in sign). Trends between faces are barely tested. No measured case had a halogen, a precursor or a large ligand, or was on Mo or a compound.", "In all 26 whole reactions that were checked against tabulated enthalpies (of metal halides, carbonyls and RuO₄), all four methods put the way from the gaseous precursor to the film too far uphill, by a mean 1.6 to 1.9 eV a molecule (47% to 57% of the mean size). Their spread doesn't show this error, and how it's shared among the steps is unknown.", "A random 75 early fragments were searched again, about three times as hard and from another seed. In rev-vdW-DF2 that found a state over 0.1 eV lower (3% of a mean formation energy) in 6 of them, by at most 0.8 eV. The larger ones among them had had about 50 to 65 starts on PET-MAD, where later ones have 112."], "adsorption_energy_eV": {"reaction": "Cu(iPr-amd)(g) → Cu(iPr-amd)*", "rev-vdW-DF2": -4.47, "r²SCAN+rVV10": -5.14, "optB88-vdW": -4.53, "RPBE": -2.66, "range": "2.48 eV, 59% of their mean size (0.67 eV without RPBE)", "signs": "agree"}, "formation_energy_eV": {"reaction": "Cu(solid) + 8 CH4(g) + 2 NH3(g) → Cu(iPr-amd)* + 10.5 H2(g)", "rev-vdW-DF2": 5.11, "r²SCAN+rVV10": 5.75, "optB88-vdW": 4.93, "RPBE": 8.21, "range": "3.28 eV, 55% of their mean size (0.82 eV without RPBE)", "signs": "agree"}, "desorption": {"about": "Whole, by detailed balance with an ideal gas, assuming that every collision sticks with no barrier, on 15 sites a nm². It may react sooner. The adsorbate's atoms vibrate harmonically on a rigid slab, with imaginary modes and those under 50 cm⁻¹ raised to that, which understates the entropy of what is loosely bound.", "°C": [200, 300, 400], "rev-vdW-DF2_zero_point_change_on_adsorbing_eV": 0.08, "free_energy_of_adsorption_at_10_Pa_eV": {"rev-vdW-DF2": [-2.83, -2.5, -2.18], "r²SCAN+rVV10": [-3.5, -3.17, -2.85], "optB88-vdW": [-2.89, -2.56, -2.24], "RPBE": [-1.02, -0.69, -0.37]}, "log10_rate_constant_per_s": {"rev-vdW-DF2": [-26.4, -18.3, -12.6], "r²SCAN+rVV10": [-33.5, -24.2, -17.7], "optB88-vdW": [-27.0, -18.8, -13.1], "RPBE": [-7.1, -2.4, 0.9], "range": [26.4, 21.8, 18.6], "range_without_RPBE": [7.1, 5.9, 5.1]}}, "in_rev-vdW-DF2": {"bonded": "Cu to 5 Al and 1 Cu; N to 1 Al and 1 Cu", "bonds_to_the_slab_Å": {"Cu1–Al(s)": [2.44, 2.54, 2.59, 2.63, 2.8], "Cu1–Cu(s)": [2.6], "N18–Al(s)": [1.95], "N18–Cu(s)": [2.31]}, "own_bonds_Å": {"C2–C6": 1.51, "Cu1–N7": 2.0, "C6–N7": 1.32, "N7–C8": 1.49, "C8–C10": 1.53, "C8–C14": 1.53, "C6–N18": 1.39, "N18–C19": 1.51, "C19–C21": 1.53, "C19–C25": 1.53}, "bader_charge_e": -1.42, "bader_charges_e": {"Cu1": -0.67, "C2": 0.01, "C6": 0.97, "N7": -1.12, "C8": 0.34, "C10": 0.01, "C14": 0.02, "N18": -1.32, "C19": 0.3, "C21": 0.01, "C25": 0.01}, "work_function_eV": {"clean": 4.58, "with_it": 3.81}, "d_band_centre_of_the_bonded_atoms_when_clean_eV": -3.3, "largest_move_of_a_slab_atom_Å": 0.15, "wavenumbers_cm-1": "46 58 65 76 93 108 115 128 151 161 169 183 189 216 224 230 245 260 295 319 351 386 396 431 470 479 524 595 680 777 813 862 897 900 909 926 927 981 1008 1022 1093 1108 1116 1125 1147 1156 1254 1290 1310 1339 1346 1346 1355 1364 1367 1378 1410 1421 1425 1427 1432 1436 1443 1445 1451 1463 1504 2852 2927 2930 2933 2934 2948 2965 2990 2993 2998 3001 3004 3007 3015 3023 3043 3072", "poses_and_their_eV_above_it_on_the_structures_mesh": [["Cu to 5 Al and 1 Cu; N to 1 Al and 1 Cu", 0.0], ["Cu to 5 Al and 1 Cu; N to 1 Al", 0.01], ["Cu to 5 Al and 1 Cu; N to 1 Al", 0.09]], "structure_Å": "Cu1 0.00 0.00 0.41; C2 -1.67 -2.34 3.62; H3 -2.28 -1.95 4.45; H4 -0.67 -2.56 4.00; H5 -2.12 -3.28 3.29; C6 -1.61 -1.39 2.43; N7 -0.56 -0.64 2.21; C8 0.39 -0.40 3.34; H9 -0.13 -0.68 4.27; C10 1.67 -1.22 3.24; H11 2.26 -0.93 2.36; H12 2.28 -1.06 4.14; H13 1.46 -2.30 3.15; C14 0.67 1.10 3.44; H15 -0.27 1.67 3.51; H16 1.24 1.46 2.57; H17 1.27 1.30 4.35; N18 -2.66 -1.41 1.53; C19 -4.06 -1.53 2.08; H20 -4.68 -1.42 1.17; C21 -4.40 -0.35 2.99; H22 -4.17 0.61 2.50; H23 -3.85 -0.40 3.94; H24 -5.48 -0.36 3.22; C25 -4.49 -2.87 2.70; H26 -4.24 -2.95 3.77; H27 -4.07 -3.73 2.17; H28 -5.59 -2.94 2.62; Al(s) 0.55 0.05 -1.97; Al(s) 0.15 -2.55 -0.73; Al(s) -0.38 2.36 -0.59; Cu(s) 2.22 -1.16 -0.30; Al(s) 2.21 1.35 -0.04; Al(s) -2.50 -0.22 0.00; Cu(s) -2.41 -2.87 -0.24"}, "run_times": ["a search for a fragment's poses with the learned potential PET-MAD (124 atoms): 2,169 s on 16 vCPUs (Intel Xeon).", "relaxations with a learned potential, and not DFT (124 atoms): 42 s on one shared H100.", "rev-vdW-DF2 relaxation of a slab, 5 runs (96 to 124 atoms): 142 to 757 s each on 16 vCPUs (AMD EPYC, Intel Xeon).", "rev-vdW-DF2 single point on a slab, with a search for lower electronic states, 4 runs (96 to 124 atoms): 40 to 235 s each on 16 vCPUs (AMD EPYC, Intel Xeon).", "r²SCAN+rVV10 single point on a slab, with a search for lower electronic states, 2 runs (96 to 124 atoms): 136 to 146 s each on 16 vCPUs (AMD EPYC, Intel Xeon).", "optB88-vdW single point on a slab, with a search for lower electronic states, 2 runs (96 to 124 atoms): 31 to 66 s each on 16 vCPUs (AMD EPYC, Intel Xeon).", "RPBE single point on a slab, with a search for lower electronic states, 2 runs (96 to 124 atoms): 27 to 32 s each on 16 vCPUs (AMD EPYC).", "rev-vdW-DF2 force constants of an adsorbate by finite differences in the DFT code, 5 runs (124 atoms): 725 to 3,354 s each on 16 vCPUs (AMD EPYC, Intel Xeon)."]}